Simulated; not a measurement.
{"formula": "Tl2CeTmSe4", "space_group": "P2/m", "property": "band gap", "method": {"name": "HSE06, without phonons or spin–orbit coupling", "program": "our DFT code", "known_error": "We have no test on such magnets, and in our tests on 44 magnetic insulators of 3d metals HSE06 missed the measured gap by 0.7 eV on average."}, "notes": ["The least direct gap is taken within one spin.", "Spin–orbit coupling, which is left out, may narrow this gap.", "In our tests on 202 insulators with thallium, it took 0.15 eV off the gap in the median, and up to 1.0.", "Real 4f levels can lie within the gap, and absorb light below it.", "HSE06 with spin–orbit coupling isn't set up here for magnets.", "Coordinates of k are in the reciprocal axes of the conventional cell.", "The remaining notes are on the crystal's structure and ground state.", "Tm is calculated as trivalent, with its 4f electrons held in the core, so their moment and levels are left out. Its PAW file is pslibrary's, regenerated with an added f projector that was set by agreement with VASP.", "r²SCAN leaves the 4f electron of trivalent Ce at the Fermi level, which can make an insulator a metal. A partly filled 4f shell has several states in r²SCAN, and a calculation can end in one that is up to 0.1 eV per atom above the lowest. Tm's empty 4f level may really lie below the conduction band, and narrow the gap.", "r²SCAN+rVV10 can choose the wrong magnetic order, or give one to a crystal that really has none."], "caution": "The crystal's structure or ground state is in some doubt; see the notes after the results.", "values": {"band_gap_eV": 1.77, "gap_type": "between opposite spins", "valence_top_at": "zone-boundary point k = (0, 0, 0.5)", "conduction_bottom_at": "zone-boundary point k = (0.5, 0.5, −0.5)", "least_direct_gap_eV": 1.93, "least_direct_gap_at": "zone-boundary point k = (0, 0, 0.5)", "band_gap_with_spin_orbit_eV": null}, "structure": {"cell": {"a": 7.292, "b": 4.197, "c": 8.034, "beta": 107.45}, "sites": [["Tl", "1a", 0, 0, 0], ["Tl", "1e", 0.5, 0.5, 0], ["Ce", "1f", 0, 0.5, 0.5], ["Tm", "1g", 0.5, 0, 0.5], ["Se", "2m", 0.2495, 0, 0.7102], ["Se", "2n", 0.277, 0.5, 0.2952]], "relaxed_in": "r²SCAN+rVV10", "starting_structure": "a calculated one from the Alexandria database"}, "ground_state": {"method": "r²SCAN+rVV10", "program": "our DFT code", "energy_above_hull_meV_per_atom": 10, "band_gap_eV": 0.88, "magnetic_order_without_the_4f_moments_of_Tm": "ferromagnetic", "kind_of_order_is_decided_in_this_method": false}, "notes_on_the_results": {"notes": ["The valence top is in the minority spin, and the conduction bottom in the other.", "The remaining notes are on the crystal's structure and ground state.", "The magnetic order is undecided, since the states that were compared may fill their orbitals differently."]}, "run_times": {"this_property": ["Our DFT code, HSE06 single point with band energies (8 atoms, 45 k-points, bands at 10 k-points, spin-polarised): 9.0 min on 16 vCPUs (Intel Xeon)."]}}